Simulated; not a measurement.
{"formula": "Ca2NiRuO6", "space_group": "C2/m", "property": "magnetic moments under pressure", "method": {"name": "r²SCAN+U (U = 2.4 eV on Ni), from cells of slightly less and more volume with the shape and atoms relaxed, at 0 K", "program": "dft", "known_error": "In our tests of r²SCAN on three strongly magnetic metals, the net moment's fall with pressure was within 12% of the measured one in two of them, but three times too small in YFe₂, and in 29 crystals whose d ln m/d ln V was 1 or more, another meta-GGA found no magnetic order in half, and typically differed by a factor of two in the rest."}, "notes": ["The remaining notes are on the crystal's structure and ground state.", "r²SCAN+U can choose the wrong magnetic order, or give one to a crystal that really has none."], "caution": "Some of these results are doubtful; see the notes after them.", "values": {"log_moment_slope_with_log_volume": 0.01, "hydrostatic_bulk_modulus_GPa": 152}, "structure": {"cell": {"a": 9.35, "b": 5.411, "c": 5.467, "beta": 125.38}, "sites": [["Ca", "4i", 0.2502, 0, 0.7348], ["Ni", "2a", 0, 0, 0], ["Ru", "2d", 0, 0.5, 0.5], ["O", "4i", 0.2599, 0, 0.1654], ["O", "8j", 0.0533, 0.2541, 0.3112]], "relaxed_in": "r²SCAN+U (U = 2.4 eV on Ni)", "starting_structure": "a calculated one from the Alexandria database"}, "ground_state": {"method": "r²SCAN+U", "program": "dft", "energy_above_hull_meV_per_atom": 21, "magnetic_order": "ferromagnetic", "kind_of_order_is_decided_in_this_method": false}, "notes_on_the_results": {"notes": ["With 2% less and more volume (steps of 0.02 in ln V), and the shape and atoms relaxed, in the same magnetic order, the pressure changes by +3.17 and −2.90 GPa, which is a bulk modulus of 152 GPa. Each 1% of volume changes a by 0.32%, b by 0.38% and c by 0.22%, and the angles too.", "The integral of the spin density's size, which is 0.41 μB per atom, changes by −0.01% when squeezed and by +0.02% when stretched, so d ln m/d ln V is 0.01. The net moment doesn't change.", "Its elastic constants didn't settle whether the structure is mechanically stable, and these results are for it with its symmetry kept.", "The remaining notes are on the crystal's structure and ground state.", "The magnetic order is undecided, since the lowest states are too close to rank with confidence.", "The crystal comes out as a metal with its U, which suits insulators: a U favours moments, and an order of charges or orbitals that would open a gap can be missed.", "The ground state leaves out spin–orbit coupling, which is strong on Ru, and can change or remove the moments, and with them the order and any gap."]}, "run_times": {"this_property": ["r²SCAN+U relaxation in a fixed cell, 7 runs (10 atoms, 9×9×9 k-mesh, spin-polarised): from 20 s (2 steps) to 53 s (5 steps) on 16 vCPUs (AMD EPYC), summing to 4.4 min."]}}